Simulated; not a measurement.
{"formula": "V5W5Cr2", "space_group": "C2/m", "property": "electric field gradients and quadrupole couplings", "method": {"name": "r²SCAN", "program": "dft", "known_error": "In our tests on 74 crystals, 83 quadrupole couplings of various elements lay typically 10% from the measured ones, and within 25% four times in five, though small ones can be far off."}, "notes": ["The gradients are for atoms at rest. Vzz is the tensor's principal value of largest size. A coupling is the size of eQVzz/h, for the isotope's tabulated quadrupole moment Q (Stone, IAEA, INDC(NDS)-0833, 2021). A site's number counts its element's sites in the structure's order.", "Spin–orbit coupling is left out, which can move the gradients at and beside W. In our tests it moved some heavy elements' by next to nothing, and Bi's in Bi₂Se₃ by over half.", "We haven't compared a gradient at W1, W2 and W3 with measurement, so the known error doesn't cover it.", "The remaining notes are on the crystal's structure and ground state.", "r²SCAN puts the magnetic metals Cr, Fe and Co too low in energy beside many of their compounds, so one that has been made can seem unstable, most of all where that element is among its competing phases."], "caution": "Some of these results are doubtful; see the notes after them.", "structure": {"cell": {"a": 9.146, "b": 4.273, "c": 9.202, "beta": 110.19}, "sites": [["V", "2a", 0, 0, 0], ["V", "4i", 0.1627, 0, 0.4998], ["V", "4i", 0.2546, 0, 0.2538], ["W", "2d", 0, 0.5, 0.5], ["W", "4i", 0.3314, 0, 0.9973], ["W", "4i", 0.4152, 0, 0.7469], ["Cr", "4i", 0.0808, 0, 0.7492]], "relaxed_in": "r²SCAN", "starting_structure": "a calculated one from the Alexandria database"}, "values": {"sites": {"V1": {"Vzz_1e21_V_per_m2": 1.01, "asymmetry": 0.73, "Vzz_axis": "at 84° to its shortest bond (to W)", "isotope": "51V", "quadrupole_coupling_size_MHz": 1.27, "highest_NQR_line_MHz": 0.258}, "V2": {"Vzz_1e21_V_per_m2": 0.62, "asymmetry": 0.53, "Vzz_axis": "along its bonds to Cr and V", "isotope": "51V", "quadrupole_coupling_size_MHz": 0.78, "highest_NQR_line_MHz": 0.162}, "V3": {"Vzz_1e21_V_per_m2": 0.35, "asymmetry": 0.54, "Vzz_axis": "at 89° to its shortest bond (to W)", "isotope": "51V", "quadrupole_coupling_size_MHz": 0.436, "highest_NQR_line_MHz": 0.091}, "W1": {"Vzz_1e21_V_per_m2": -7.43, "asymmetry": 0.31}, "W2": {"Vzz_1e21_V_per_m2": 2.09, "asymmetry": 0.62}, "W3": {"Vzz_1e21_V_per_m2": -4.75, "asymmetry": 0.11}, "Cr": {"Vzz_1e21_V_per_m2": 0.53, "asymmetry": 0.25, "isotope": "53Cr", "quadrupole_coupling_size_MHz": 1.92, "highest_NQR_line_MHz": 0.972}}}, "ground_state": {"method": "r²SCAN", "program": "dft", "energy_above_hull_meV_per_atom": 62, "magnetic_order": "none"}, "notes_on_the_results": {"notes": ["At V1, a coarser mesh of k-points changes the gradient by 9%.", "At V2, a coarser mesh of k-points changes the gradient by 14%.", "At V3, a coarser mesh of k-points changes the gradient by 23%.", "By Löwdin's projections, V1's d orbitals hold 3.93 electrons, and dxy + dx²−y² − (dxz + dyz)/2 − dz² is +0.03, with z along the axis of Vzz; V2's d orbitals hold 3.93 electrons, and dxy + dx²−y² − (dxz + dyz)/2 − dz² is +0.05, with z along the axis of Vzz; V3's d orbitals hold 3.93 electrons, and dxy + dx²−y² − (dxz + dyz)/2 − dz² is +0.03, with z along the axis of Vzz. These counts move charge from anions to cations, so they compare only between sites with like neighbours, and to about 0.03 electron. A positive imbalance makes Vzz more positive, but uneven p orbitals, which aren't counted, often outweigh it.", "At W1, W2, W3 and Cr, a coarser mesh of k-points may change the gradient by up to a quarter, or by 0.04 × 10²¹ V/m² where it is small."]}, "run_times": {"this_property": ["r²SCAN single point with electric field gradients, 2 runs (12 atoms): 19 s (576 k-points) and 28 s (1,152 k-points) on 16 vCPUs (AMD EPYC).", "r²SCAN single point (12 atoms, 576 k-points): 23 s on 16 vCPUs (AMD EPYC).", "Together these used 19 vCPU-minutes."]}}